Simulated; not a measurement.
{"formula": "VFePt14", "space_group": "P4/mmm", "property": "a calculation that gave no result", "of": {"calculation": "magnetocrystalline anisotropy", "settings": {"functional": "r2SCAN", "self-consistent": false}}, "method": {"name": "magnetocrystalline anisotropy, for the crystal as relaxed in r²SCAN", "program": "dft"}, "notes": ["The remaining notes are on the crystal's structure and ground state.", "r²SCAN puts the magnetic metals Cr, Fe and Co too low in energy beside many of their compounds, so one that has been made can seem unstable, most of all where that element is among its competing phases.", "r²SCAN can give a metal moments that are too large, or that the real one lacks, and can choose the wrong order."], "caution": "The crystal's structure or ground state is in some doubt; see the notes after the results.", "structure": {"cell": {"a": 5.515, "c": 7.88}, "sites": [["V", "1a", 0, 0, 0], ["Fe", "1c", 0.5, 0.5, 0], ["Pt", "1b", 0, 0, 0.5], ["Pt", "1d", 0.5, 0.5, 0.5], ["Pt", "2e", 0, 0.5, 0.5], ["Pt", "2f", 0, 0.5, 0], ["Pt", "8r", 0.249, 0.249, 0.2403]], "relaxed_in": "r²SCAN", "starting_structure": "a calculated one from the Alexandria database"}, "ground_state": {"method": "r²SCAN", "program": "dft", "energy_above_hull_meV_per_atom": 25, "magnetic_order": "ferromagnetic", "kind_of_order_is_decided_in_this_method": false}, "notes_on_the_results": {"notes": ["The anisotropy is not settled, since spin–orbit coupling cants the spins or mixes the levels too strongly for second variation to hold. Second variation gives K = 0.042 MJ/m³, which isn't given as a value. Spin–orbit coupling is added to the collinear state by second variation. In r²SCAN the spin moments within atomic spheres are V 1.06, Fe 3.57, Pt1 0.10, Pt3 0.07, Pt4 0.16, Pt5 0.13 μB. The net spin moment gives μ₀M = 0.30 T. The magnetic atoms are taken to be those of V and Fe. The finest k-mesh has 6,615 points, with 136 empty bands and a smearing of 0.1 eV.", "The remaining notes are on the crystal's structure and ground state.", "The magnetic order is undecided, since the lowest states are too close to rank with confidence."]}, "run_times": {"this_calculation": ["r²SCAN single point with force-theorem magnetic anisotropy, 3 runs (16 atoms, 245 k-points, spin-polarised): from 2.4 min to 11 min (6,615-point k-mesh for the non-self-consistent bands) on 16 vCPUs (Intel Xeon), summing to 20 min.", "pymatgen, Ewald sums of magnetic dipoles: 1 s on 4 vCPUs (AMD EPYC).", "Together these used 5.3 vCPU-hours."]}}